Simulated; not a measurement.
{"formula": "YAu2Zn", "space_group": "R-3m", "property": "orbital make-up of the electronic states", "method": {"name": "r²SCAN, with Löwdin's projections of the states", "program": "our DFT code", "known_error": "In our tests on 61 crystals, our DFT code and VASP agreed within 0.05 eV on a centre and 1 point on a share nine times in ten, but another choice of orbitals often changes a share by 10 to 60% of itself, and typically moves a centre by 0.1 eV, or by 0.3 for an early metal's d and 0.7 for a metal's p."}, "notes": ["Our DFT code projects the states on free atoms' orbitals, made orthogonal by Löwdin's method, and our own script averages over energy, so counts and shares are approximate.", "A shell's centre is the mean energy of the middle 80% of its filled states, over all its element's atoms, and its marks are the means around their 10% and 90% points. Its count includes its share of the bonds, so a formally empty shell has one too.", "In our tests against measurement (in arXiv:1505.05245 and arXiv:2007.11150), r²SCAN put the d states of Zn and Cd 1.6 to 3.2 eV too high.", "Energies are from the Fermi level, and states are counted down to −12 eV, or −17 for Y 4d and Zn 3d. A shell may have gaps between its marks, so its centre is a mean and needn't be a level. Weight in a distant band can pull a mark far out, and the centre too.", "Densities of states are of both spins, and are converged to about 5%, except beside narrow peaks and in dips. Those at the Fermi level are averaged over about 0.1 eV, so beside a steep edge they take in its tail.", "The d shell of Y is wide enough to take in part of the neighbours' states, so its weight in the filled states and at the Fermi level can be too high.", "These states are calculated without spin–orbit coupling, which would split Au 5d."], "caution": "Some of these results are doubtful; see the notes after them.", "values": {"filled_shells": {"Y 4d": {"electrons_per_atom": 2.3, "centre_eV": -2.88, "lower_mark_eV": -6.5, "upper_mark_eV": -0.3}, "Au 5d": {"electrons_per_atom": 9.7, "centre_eV": -5.03, "lower_mark_eV": -6.3, "upper_mark_eV": -3.9}, "Zn 3d": {"electrons_per_atom": 10.0, "centre_eV": -7.58, "lower_mark_eV": -7.8, "upper_mark_eV": -6.7}}, "states_at_the_fermi_level_per_eV_per_atom": 0.48, "mean_states_per_eV_per_atom_in_ranges_from_the_fermi_level": {"−1.5 to 0 eV": 0.36, "−0.3 to 0 eV": 0.45, "0 to 0.3 eV": 0.47, "0 to 1.5 eV": 0.43}, "shares_at_the_fermi_level_percent": {"Y 4d": 45, "Au 5d": 7, "the rest": 48}, "states_at_the_fermi_level_per_eV_per_atom_of_its_element": {"Y 4d": 0.85, "Au 5d": 0.062, "Zn 3d": 0.007}}, "structure": {"cell": {"a": 4.541, "c": 13.368}, "sites": [["Y", "3a", 0, 0, 0], ["Au", "6c", 0, 0, 0.2242], ["Zn", "3b", 0, 0, 0.5]], "relaxed_in": "r²SCAN", "starting_structure": "a calculated one from the Alexandria database"}, "ground_state": {"method": "r²SCAN", "program": "our DFT code", "energy_above_hull_meV_per_atom": 48, "magnetic_order": "none"}, "notes_on_the_results": {"notes": ["Within 1.5 eV of the Fermi level the density of states, per eV and atom and averaged over about 0.1 eV, is highest (0.50) at −0.40 eV. Within 1.5 eV of the Fermi level it is lowest (0.25) at −1.35 eV.", "The rest of the states lies in shells that aren't named, such as most elements' outer s, or in no orbital, as between the atoms. At the Fermi level it is so large that the named shells are a poor description. Most metals' empty p shells aren't projected on, so their neighbours' counts and shares take in part of that weight."]}, "run_times": {"this_property": ["Our DFT code, r²SCAN single point with density of states (4 atoms, 10×10×10 k-mesh, 17×17×17 k-mesh for the density of states): 21 s on 4 vCPUs (AMD EPYC)."]}}